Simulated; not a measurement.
{"formula": "Pa3PuN7", "space_group": "Cmcm", "property": "magnetic ground state among collinear orders", "method": {"name": "r²SCAN", "program": "dft", "known_error": "On compounds of Ce, Yb and the actinides in our tests, it told rightly whether a magnet has a net moment or is an antiferromagnet in 29 of 41, and gave moments to 30 of 43 that have no magnetic order."}, "notes": ["The moments are spins alone, and a site's is that within a sphere whose radius is about 0.4 of its atom's shortest bond.", "A label such as N2 counts that element's sites, in the structure's order.", "The values with spin–orbit coupling rest on a further run, with no atom moved and the spins started along c. All the others leave it out. A small change in an actinide's spin doesn't show that the coupling matters little.", "Few compounds of Pa have been made, so a missing competing phase is likelier than usual.", "A partly filled 5f shell has several states in r²SCAN, and a calculation can end in one that is up to 0.1 eV per atom above the lowest, with another gap and another ranking of the magnetic orders.", "The moments on plutonium are the spins alone, without the orbital moment, which opposes the spin and is usually as large or larger. The real moments on plutonium, and their order, may be quite different, or they may vanish.", "r²SCAN puts the filled 5f levels of plutonium too high and the empty ones too low, so the real gap may be much wider than r²SCAN's."], "caution": "Some of these results are doubtful; see the notes after them.", "structure": {"cell": {"a": 7.571, "b": 10.735, "c": 7.608}, "sites": [["Pa", "4a", 0, 0, 0], ["Pa", "8g", 0.2341, 0.2618, 0.25], ["Pu", "4b", 0, 0.5, 0], ["N", "4c", 0, 0.1345, 0.25], ["N", "4c", 0, 0.4054, 0.25], ["N", "4c", 0, 0.8711, 0.25], ["N", "16h", 0.2194, 0.3758, 0.5241]], "relaxed_in": "r²SCAN", "starting_structure": "a calculated one from the Alexandria database"}, "values": {"magnetic_order": "antiferromagnetic", "kind_of_order_is_decided_in_this_method": true, "net_moment_μB_per_formula_unit": 0.0, "site_moments_μB": {"Pu": [2.21, -2.21], "N2": [0.11, -0.11], "N4": [0.12, -0.12, 0.08, -0.08]}, "with_spin_orbit": {"sizes_of_spin_moments_μB": {"Pu": 1.97}}, "without_it_on_the_same_k_points": {"sizes_of_spin_moments_μB": {"Pu": 2.21}}, "list_of_orders": [{"order": "the ground state's order (spins opposed in none of the Pu–Pu pairs at 3.81 Å and half at 6.57 Å)", "energy_meV_per_magnetic_atom": -0.4}, {"order": "parallel spins", "energy_meV_per_magnetic_atom": 0}, {"order": "spins opposed in none of the Pu–Pu pairs at 3.81 Å and all at 6.57 Å", "energy_meV_per_magnetic_atom": 2.9}, {"order": "spins opposed in half of the Pu–Pu pairs at 3.81 Å and none at 6.57 Å", "energy_meV_per_magnetic_atom": 22}, {"order": "spins opposed in all of the Pu–Pu pairs at 3.81 Å and none at 6.57 Å", "energy_meV_per_magnetic_atom": 41}]}, "ground_state": {"method": "r²SCAN", "program": "dft", "energy_above_hull_meV_per_atom": 36}, "notes_on_the_results": {"notes": ["By their coarse meshes of k-points, the list's energies can be several meV off.", "Spins are parallel out to 3.80 Å, and opposed in half of the Pu–Pu pairs at 6.57 Å and in all at 7.57 Å. The spins form alternating (110) layers, 6.2 Å apart.", "This is the lowest state found from ten collinear starts. The list's distances and energies, per Pu, are from rougher runs with fewer k-points, on the structure relaxed from parallel spins. With the two compared states relaxed and with the full k-points, this state lies 4.7 meV per Pu below parallel spins. The list leaves out further states, from +23 up.", "In its magnetic order, a distortion strains the crystal by up to 0.7% and shifts atoms by up to 0.07 Å, which is averaged out in the structure that is given. Before that averaging, Pu has 6 N (2 at 2.08, 2 at 2.16 and 2 at 2.20 Å).", "The ground state's band edges weren't searched for again with spin–orbit coupling, so its gap with that may be too wide."]}}